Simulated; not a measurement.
{"formula": "SiC", "space_group": "P6_3mc", "property": "a dopant's or impurity's charge states, levels and formation energy", "of": {"defect": "interstitial Co"}, "series": ["Guests between the atoms in SiC (P6_3mc)", "Co between the atoms in different crystals"], "results": {"r²SCAN": {"method": {"name": "r²SCAN supercell at one k-point, searched from several starting structures in PBEsol, corrected for its size, and set against HSE06's band edges, with the energies of the states that are stable or nearly so from a larger supercell of 184 atoms", "program": "VASP 6.6.1 for the supercells and the alignment of the band edges, and our DFT code for the host's permittivities, gap in HSE06 and competing phases, with our own scripts for the search, the relaxations and the size correction", "known_error": "As it's run here, against 10 measured levels of interstitials (all in Si or Ge), this method was 0.08 eV off on average, or 7% of the gap (18% at worst), where guessing mid-gap is 27% off. Any that it didn't find in the gap (2) count as at its edge. That passed our mark. The tests of the method as it's run here weren't blind: the calculation, and our rules for which values count, were refined after results on those cases had been seen, though nothing was fitted to them. Formation energies were checked only for 8 interstitial 3d metals in Si, and were 0.43 eV (16%) from measured ones on average, and mostly too low.", "formation_energies": "They are VASP's, all lowered by 0.07 eV, which is our DFT code's difference from it on single points at a charge of +1, each with its own elements. That is because VASP's PAW files here are lighter."}, "values": {"host_band_gap_in_HSE06_eV": 3.14, "stable_charges": [3, 2, 1, 0, -1], "transition_levels": [{"charges": "+3/+2", "above_valence_band_eV": 0.01, "below_conduction_band_eV": 3.13}, {"charges": "+2/+1", "above_valence_band_eV": 0.33, "below_conduction_band_eV": 2.81}, {"charges": "+1/0", "above_valence_band_eV": 1.68, "below_conduction_band_eV": 1.46}, {"charges": "0/-1", "above_valence_band_eV": 1.83, "below_conduction_band_eV": 1.31}], "formation_energy_with_fermi_level_at_valence_band_top_eV": {"+3": 3.1, "+2": 3.11, "+1": 3.44, "0": 5.12, "-1": 6.95}, "formation_energy_with_fermi_level_in_mid_gap_eV": 5.01, "growth_for_these_energies": {"favours_the_defect": "most", "chemical_potentials_from_elements_at_0_K_eV": {"Co": -0.4}, "in_equilibrium_with": ["elemental C", "solid CoSi from the Materials Project"]}, "unpaired_electrons": {"+3": 0, "+2": 1, "+1": 2, "0": 1, "-1": 0}, "capture_of_a_carrier": {"charge_before": 0, "captures": "hole", "zero_phonon_line_eV": 1.68, "relaxation_energy_eV": 0.6, "mean_phonon_energy_meV": null, "huang_rhys_factor": null, "classical_barrier_to_nonradiative_capture_eV": null, "emission_peak_if_radiative_eV": 1.08, "emission_width_at_300_K_eV": 0.49}}, "bader_charges": {"method": "Bader's partition of r²SCAN's density in our DFT code, on VASP's structures and spins, in units of e. They are usually much smaller than formal charges.", "by_the_cell's_charge": {"+3": {"guest": 0.5, "nearest_neighbours": [{"element": "Si", "count": 3, "mean_charge": 2.86, "in_the_perfect_crystal": 2.89}, {"element": "C", "count": 6, "mean_charge": -2.64, "in_the_perfect_crystal": -2.89}]}, "+2": {"guest": 0.4, "nearest_neighbours": [{"element": "Si", "count": 3, "mean_charge": 2.83, "in_the_perfect_crystal": 2.89}, {"element": "C", "count": 6, "mean_charge": -2.71, "in_the_perfect_crystal": -2.89}]}, "+1": {"guest": 0.3, "nearest_neighbours": [{"element": "Si", "count": 6, "mean_charge": 2.84, "in_the_perfect_crystal": 2.89}, {"element": "C", "count": 6, "mean_charge": -2.78, "in_the_perfect_crystal": -2.89}]}, "0": {"guest": -0.09, "nearest_neighbours": [{"element": "Si", "count": 6, "mean_charge": 2.83, "in_the_perfect_crystal": 2.89}, {"element": "C", "count": 4, "mean_charge": -2.79, "in_the_perfect_crystal": -2.89}]}, "−1": {"guest": -0.39, "nearest_neighbours": [{"element": "Si", "count": 6, "mean_charge": 2.82, "in_the_perfect_crystal": 2.89}, {"element": "C", "count": 4, "mean_charge": -2.84, "in_the_perfect_crystal": -2.89}]}}}, "second_code": {"method": "Our DFT code repeated the stable states in r²SCAN as single points on VASP's structures and spins, with its own PAW files and its own energies of the elements. It then searched each for a lower electronic state, with the spin free and the atoms held. The structures, the band edges, any change in a larger supercell and any hydrogen-like estimate are taken from the first calculation, so those aren't checked.", "levels_above_valence_band": {"(+3/+2)": {"VASP_eV": 0.01, "dft_eV": 0.01, "difference_as_percent_of_the_gap": -0.1}, "(+2/+1)": {"VASP_eV": 0.33, "dft_eV": 0.32, "difference_as_percent_of_the_gap": -0.2}, "(+1/0)": {"VASP_eV": 1.68, "dft_eV": 1.73, "difference_as_percent_of_the_gap": 1.7}, "(0/−1)": {"VASP_eV": 1.83, "dft_eV": 1.85, "difference_as_percent_of_the_gap": 0.4}}, "formation_energy_from_the_elements_in_mid_gap": {"VASP_eV": 4.68, "dft_eV": 4.61, "difference_as_percent": -1.5}, "search_by_charge": {"+3": "It found no state more than 0.05 eV lower.", "+2": "It found no state more than 0.05 eV lower.", "+1": "It found no state more than 0.05 eV lower.", "0": "It found no state more than 0.05 eV lower.", "−1": "It found no state more than 0.05 eV lower."}}, "g0w0": {"method": "Our DFT code ran G₀W₀ from r²SCAN, without spin–orbit coupling, on the host's own cell, with a k-mesh of 6×6×2, and on the defect's closed shells, with the supercell's 96 sites and one k-point. A closed shell's quasiparticle gives the level with the atoms held, and our own code corrects that for the cell's size, taking its charge as a point. VASP's energy of the relaxation that follows is added where an electron leaves, and subtracted where one arrives. A level that takes several electrons at once is the mean of its steps. These levels weren't converged in the cell's size or checked against measurements, and a d or f level can depend strongly on the functional from which G₀W₀ starts.", "host's_gap_eV": 3.47, "levels": {"(+3/+2)": {"r²SCAN's_level_as_percent_of_HSE06's_gap": 0, "G₀W₀'s_level_above_its_valence_band_eV": 0.06, "as_percent_of_its_gap": 2, "steps": [{"from_charge": 3, "to_charge": 2, "G₀W₀'s_level_with_the_atoms_held_eV": 0.32, "r²SCAN's_relaxation_energy_eV": 0.34, "change_in_a_larger_supercell_eV": 0.07}]}, "(0/−1)": {"r²SCAN's_level_as_percent_of_HSE06's_gap": 58, "as_percent_of_its_gap": 55, "steps": [{"from_charge": -1, "to_charge": 0, "G₀W₀'s_level_with_the_atoms_held_eV": 1.6, "r²SCAN's_relaxation_energy_eV": 0.35, "change_in_a_larger_supercell_eV": -0.05}]}}}}, "HSE06": {"method": {"name": "HSE06 supercell at one k-point, with the atoms relaxed from where r²SCAN left them after a search in PBEsol, and also from where the other hybrid did, and corrected for its size, with r²SCAN's changes of energy in a larger supercell of 184 atoms", "program": "Our DFT code, after the semilocal runs in VASP 6.6.1, with our own scripts for the search, the relaxations and the size correction", "known_error": "As it's run here, against 9 measured levels of interstitials (all in Si or Ge), this method was 0.13 eV off on average, or 12% of the gap (28% at worst), where guessing mid-gap is 26% off. Any that it didn't find in the gap (2) count as at its edge. That missed our pass mark, since it lacked over a fifth of the levels. It gave no value for 1 more. The tests of the method as it's run here weren't blind: the calculation, and our rules for which values count, were refined after results on those cases had been seen, though nothing was fitted to them."}, "values": {"host_band_gap_eV": 3.14, "stable_charges": [1, -1], "further_charges_may_be_stable": true, "transition_levels": [{"charges": "+1/-1", "above_valence_band_eV": 2.03, "below_conduction_band_eV": 1.11}]}}, "DD-RSH-CAM": {"method": {"name": "DD-RSH-CAM supercell at one k-point, with the atoms relaxed from where r²SCAN left them after a search in PBEsol, and also from where the other hybrid did, and corrected for its size, with r²SCAN's changes of energy in a larger supercell of 184 atoms", "program": "Our DFT code, after the semilocal runs in VASP 6.6.1, with our own scripts for the search, the relaxations and the size correction", "known_error": "As it's run here, against 9 measured levels of interstitials (all in Si or Ge), this method was 0.23 eV off on average, or 20% of the gap (54% at worst), and mostly too high, where guessing mid-gap is 26% off. Any that it didn't find in the gap (2) count as at its edge. That missed our pass mark, since it lacked over a fifth of the levels. It gave no value for 1 more. The tests of the method as it's run here weren't blind: the calculation, and our rules for which values count, were refined after results on those cases had been seen, though nothing was fitted to them."}, "values": {"host_band_gap_eV": 3.34, "stable_charges": [2, 1, -1], "transition_levels": [{"charges": "+2/+1", "above_valence_band_eV": 0.64, "below_conduction_band_eV": 2.7}, {"charges": "+1/-1", "above_valence_band_eV": 3.1, "below_conduction_band_eV": 0.24}], "capture_of_a_carrier": {"charge_before": 2, "captures": "electron", "zero_phonon_line_eV": 2.7, "relaxation_energy_eV": 0.42, "mean_phonon_energy_meV": 91, "huang_rhys_factor": 4.6, "classical_barrier_to_nonradiative_capture_eV": 3.06, "emission_peak_if_radiative_eV": 2.27, "emission_width_at_300_K_eV": 0.48}}}}, "formation_energy_from_the_elements_in_mid_gap": {"about": "The guest comes from its element at 0 K, and any atom that it replaces returns to its own, so no compound limits their chemical potentials. The Fermi level is in the middle of HSE06's gap, and each method has its own lowest charge there. The elements have r²SCAN's structures and magnetic orders in each method, but for weak moments and moves worth under 0.05 eV, and any change that r²SCAN found in a larger supercell is added in each. Unless it's noted otherwise, the r²SCAN and rev-vdW-DF2 values are VASP's, shifted by our DFT code's difference from it on single points in r²SCAN. The HSE06 value comes from the same code and supercells as its levels, with no dispersion forces. The rev-vdW-DF2 value comes from single points in VASP on r²SCAN's structures and spins, at each charge within 0.5 eV of the lowest in r²SCAN. HSE06's and rev-vdW-DF2's formation energies haven't been checked against measurements. The charge in mid-gap is +1 in r²SCAN, +1 in HSE06, 0 in rev-vdW-DF2. HSE06's value rests on elemental Co, and a hybrid is poorly suited to a magnetic metal.", "r²SCAN": {"program": "VASP, shifted towards our DFT code", "charge": 1, "energy_eV": 4.61}, "HSE06": {"program": "our DFT code", "charge": 1, "energy_eV": 4.03, "by_charge_with_fermi_level_at_valence_band_top_eV": {"+1": 2.46, "−1": 6.52}}, "rev-vdW-DF2": {"program": "VASP, shifted towards our DFT code", "charge": 0, "energy_eV": 4.52}, "agreement": {"on_the_sign": "they agree", "spread_eV": 0.58, "spread_as_percent_of_the_mean_size": 13}}, "explaining_quantities": {"about": "These are for the first supercell, and the charges that came out stable, except those whose energy is only an estimate. Each functional relaxes from the last one's structure, and stops once it's predicted to gain under 8 meV more (16 in r²SCAN, after its first step), so distances may be a few hundredths of an Å off its own minimum, or still the last one's. One k-point can split bonds that should be equal, by as much as 6% for a soft centre in a narrow gap, and so a splitting of that size doesn't show a real distortion. A guest's move off its site may be false too. Orbitals are Kohn–Sham ones at the supercell's one k-point, which misses the band edges, and count from that functional's own valence-band top with no correction for the cell's charge, so they aren't transition levels. The nearest atoms needn't all be bonded.", "host_band_edges_on_r²SCAN's_structure_with_the_mean_potentials_aligned": {"r²SCAN": {"valence_band_top_eV": 0.0, "conduction_band_bottom_eV": 2.61}, "HSE06": {"valence_band_top_eV": -0.48, "conduction_band_bottom_eV": 2.66}}, "host_static_permittivity_in_r²SCAN_principal_values": [9.8, 9.8, 10.4], "r²SCAN": {"moments_and_shares": "within VASP's atomic spheres", "by_charge": {"+3": {"nearest_atoms_Å": {"C": [2.1, 2.1, 2.1, 2.17, 2.17, 2.17], "Si": [2.12, 2.12, 2.12]}, "largest_move_of_a_host_atom_Å": 0.22, "the_cell's_moment_μB": 0, "highest_filled_orbital": {"eV": -0.33, "percent_on_the_guest": 3}, "lowest_empty_orbital": {"eV": 0.55, "percent_on_the_guest": 62}}, "+2": {"nearest_atoms_Å": {"C": [2.1, 2.1, 2.15, 2.19, 2.19, 2.29], "Si": [2.1, 2.12, 2.12, 2.58, 2.58, 2.6]}, "largest_move_of_a_host_atom_Å": 0.2, "the_cell's_moment_μB": 1, "moment_on_the_guest_μB": 0.92, "highest_filled_orbital": {"eV": 0.02, "percent_on_the_guest": 52}, "lowest_empty_orbital": {"eV": 0.46, "percent_on_the_guest": 57}}, "+1": {"nearest_atoms_Å": {"C": [2.11, 2.11, 2.11, 2.31, 2.31, 2.31], "Si": [2.12, 2.13, 2.13, 2.5, 2.5, 2.51]}, "largest_move_of_a_host_atom_Å": 0.16, "the_cell's_moment_μB": 2, "moment_on_the_guest_μB": 1.59, "highest_filled_orbital": {"eV": 0.15, "percent_on_the_guest": 48}, "lowest_empty_orbital": {"eV": 2.57, "percent_on_the_guest": 70}}, "0": {"no_atom_moved_in_this_functional": true, "nearest_atoms_Å": {"C": [1.91, 1.98, 1.98, 2.07], "Si": [2.19, 2.2, 2.23, 2.3, 2.31, 2.33]}, "largest_move_of_a_host_atom_Å": 0.12, "the_cell's_moment_μB": 1, "moment_on_the_guest_μB": 0.72, "highest_filled_orbital": {"eV": 0.87, "percent_on_the_guest": 69}, "lowest_empty_orbital": {"eV": 1.5, "percent_on_the_guest": 67}}, "-1": {"nearest_atoms_Å": {"C": [2.0, 2.0, 2.0, 2.02], "Si": [2.21, 2.21, 2.22, 2.23, 2.23, 2.24]}, "largest_move_of_a_host_atom_Å": 0.12, "the_cell's_moment_μB": 0, "highest_filled_orbital": {"eV": 1.01, "percent_on_the_guest": 65}, "lowest_empty_orbital": {"eV": 3.03, "percent_on_the_guest": 1}}}}, "HSE06": {"moments_and_shares": "Hirshfeld's and Voronoi's, in our DFT code", "by_charge": {"+1": {"nearest_atoms_Å": {"C": [2.11, 2.11, 2.11, 2.29, 2.29, 2.29], "Si": [2.14, 2.13, 2.13, 2.52, 2.52, 2.52]}, "largest_move_of_a_host_atom_Å": 0.18, "the_cell's_moment_μB": 2, "moment_on_the_guest_μB": 1.64, "highest_filled_orbital": {"eV": -0.07, "percent_on_the_guest": 15}, "lowest_empty_orbital": {"eV": 3.4, "percent_on_the_guest": 6}}, "-1": {"nearest_atoms_Å": {"C": [1.99, 1.99, 1.99, 2.01], "Si": [2.21, 2.21, 2.22, 2.23, 2.23, 2.24]}, "largest_move_of_a_host_atom_Å": 0.11, "the_cell's_moment_μB": 0, "highest_filled_orbital": {"eV": 0.93, "percent_on_the_guest": 42}, "lowest_empty_orbital": {"eV": 3.56, "percent_on_the_guest": 0}}}}, "DD-RSH-CAM": {"moments_and_shares": "Hirshfeld's and Voronoi's, in our DFT code", "by_charge": {"+2": {"nearest_atoms_Å": {"C": [2.06, 2.06, 2.06, 2.33, 2.33, 2.33], "Si": [2.19, 2.19, 2.19, 2.52, 2.52, 2.52]}, "largest_move_of_a_host_atom_Å": 0.2, "the_cell's_moment_μB": 3, "moment_on_the_guest_μB": 2.49, "highest_filled_orbital": {"eV": -0.28, "percent_on_the_guest": 0}, "lowest_empty_orbital": {"eV": 2.89, "percent_on_the_guest": 50}}, "+1": {"nearest_atoms_Å": {"Si": [2.13, 2.13, 2.13, 2.53, 2.53, 2.53], "C": [2.13, 2.13, 2.13, 2.29, 2.29, 2.29]}, "largest_move_of_a_host_atom_Å": 0.18, "the_cell's_moment_μB": 2, "moment_on_the_guest_μB": 1.79, "highest_filled_orbital": {"eV": -0.2, "percent_on_the_guest": 2}, "lowest_empty_orbital": {"eV": 3.67, "percent_on_the_guest": 2}}, "-1": {"nearest_atoms_Å": {"C": [1.99, 1.99, 1.99, 2.0], "Si": [2.22, 2.22, 2.22, 2.23, 2.24, 2.25]}, "largest_move_of_a_host_atom_Å": 0.11, "the_cell's_moment_μB": 0, "moment_on_the_guest_μB": 1.03, "highest_filled_orbital": {"eV": 1.87, "percent_on_the_guest": 35}, "lowest_empty_orbital": {"eV": 3.76, "percent_on_the_guest": 0}}}}}, "structure": {"host": {"relaxed_in": "r²SCAN", "relaxed_by": "our DFT code", "cell": {"a": 3.078, "c": 10.077}, "sites": [["Si", "2a", 0, 0, 0], ["Si", "2b", "1/3", "2/3", 0.2501], ["C", "2a", 0, 0, 0.1874], ["C", "2b", "1/3", "2/3", 0.4381]], "starting_structure": "a calculated one from the Alexandria database"}, "defect_in_r²SCAN": {"supercell_vectors_Å": [[0.0, 0.0, 10.077], [9.233, 5.331, 0.0], [0.0, 10.662, 0.0]], "the_16_nearest_atoms_from_the_guest_by_charge_Å": {"+3": [["C", -1.5, 0.87, 1.18], ["C", 0.0, -1.74, 1.18], ["C", 1.51, 0.87, 1.18], ["Si", -1.71, 0.99, -0.76], ["Si", 1.72, 0.99, -0.76], ["Si", 0.0, -1.98, -0.76], ["C", -1.51, -0.87, -1.29], ["C", 0.0, 1.75, -1.29], ["C", 1.51, -0.87, -1.29], ["Si", -1.59, -0.92, 1.88], ["Si", 0.0, 1.84, 1.88], ["Si", 1.59, -0.92, 1.88], ["Si", -3.09, -1.78, -0.66], ["Si", 0.0, 3.57, -0.66], ["Si", 3.09, -1.78, -0.66], ["Si", -1.52, -0.88, -3.24]], "+2": [["C", -0.01, -1.76, 1.15], ["C", -1.53, 0.87, 1.15], ["Si", 1.7, 0.97, -0.78], ["Si", -1.72, 0.94, -0.81], ["Si", -0.05, -1.96, -0.81], ["C", 1.56, 0.9, 1.18], ["C", -0.02, 1.73, -1.33], ["C", 1.5, -0.89, -1.33], ["C", -1.58, -0.91, -1.38], ["Si", 0.01, 1.82, 1.83], ["Si", 1.58, -0.91, 1.83], ["Si", -1.6, -0.93, 1.83], ["Si", -0.02, 3.55, -0.71], ["Si", 3.07, -1.79, -0.71], ["Si", -3.11, -1.8, -0.73], ["Si", -0.02, 1.75, -3.27]], "+1": [["C", 0.0, -1.82, 1.07], ["C", -1.57, 0.91, 1.07], ["C", 1.57, 0.91, 1.07], ["Si", 1.67, 0.96, -0.9], ["Si", -1.67, 0.96, -0.9], ["Si", 0.0, -1.93, -0.9], ["C", 0.0, 1.79, -1.47], ["C", 1.55, -0.89, -1.47], ["C", -1.55, -0.89, -1.47], ["Si", 0.0, 1.82, 1.72], ["Si", -1.58, -0.91, 1.72], ["Si", 1.58, -0.91, 1.72], ["Si", 0.0, 3.56, -0.83], ["Si", 3.09, -1.78, -0.83], ["Si", -3.09, -1.78, -0.83], ["C", 0.0, 3.57, 1.06]], "0": [["C", -1.61, -0.91, 0.49], ["C", 1.67, -0.91, 0.54], ["C", 0.03, 1.9, 0.53], ["C", 0.03, 0.03, -2.07], ["Si", 0.08, -1.82, 1.22], ["Si", -1.55, 0.98, 1.22], ["Si", 1.62, 0.94, 1.21], ["Si", -1.56, -0.89, -1.43], ["Si", 1.61, -0.88, -1.4], ["Si", 0.04, 1.85, -1.41], ["C", 0.03, -1.76, 3.08], ["C", -1.51, 0.92, 3.08], ["C", 1.57, 0.92, 3.07], ["C", 0.03, -3.55, 0.53], ["C", -3.06, 1.81, 0.53], ["C", 3.12, 1.81, 0.53]], "-1": [["C", -1.63, -0.95, 0.65], ["C", 0.01, 1.89, 0.65], ["C", 1.64, -0.94, 0.65], ["C", 0.01, 0.0, -2.02], ["Si", -1.57, 0.91, 1.27], ["Si", 0.0, -1.82, 1.27], ["Si", 1.58, 0.91, 1.27], ["Si", -1.56, -0.91, -1.3], ["Si", 0.01, 1.81, -1.3], ["Si", 1.58, -0.9, -1.3], ["C", -1.54, 0.89, 3.15], ["C", -3.08, 1.79, 0.61], ["C", 0.01, -1.78, 3.15], ["C", 0.01, -3.57, 0.61], ["C", 1.55, 0.89, 3.15], ["C", 3.1, 1.79, 0.61]]}}}, "notes": {"on all the methods": ["Charges from +3 to −1 were calculated, in a supercell of 96 atoms whose images lie 10.1 Å apart. There, at one mean-value k-point, away from Γ, VASP relaxed 105 defect structures with PBEsol, and then, with r²SCAN, the best at each charge that the defect held. A relaxation stops, often at its first step in the second functional, once it is predicted to gain under 4 meV more in the first or 8 meV in the second (16 after its first step), and that gain is counted. One that runs out of steps may have up to 50 meV left. The size correction (after Kumagai and Oba) uses a static permittivity of 9.8 to 10.4 by axis. Of the structures in PBEsol, 60 began from random places, at charges of +3, +2, +1, 0 and −1. Where PBEsol left other forms near the best there, the lowest few were relaxed in r²SCAN too. Last, four in PBEsol began from the best structure of a nearby charge. That stage, with its finds carried to nearby charges, lowered the first supercell's own state by 0.23 eV at +1.", "Only its likeliest places and some random ones were calculated, so a lower one may have been missed.", "A guest that takes a host atom's site, and leaves that atom between the others, can count as this defect too, but the search often misses such forms. The values aren't compared with those of the two as separate defects, which may cost less.", "Only the nearest neighbours are listed, so longer bonds may be left out.", "Every value leaves out spin–orbit coupling, which in r²SCAN hardly changes the host's gap.", "The host was relaxed with its symmetry kept. On a coarser k-mesh that both codes took, VASP's gap with the supercell's PAW files differs from our DFT code's in HSE06 by +0.004 eV (+0.1%), and in DD-RSH-CAM by +0.027 eV (+0.8%).", "DD-RSH-CAM's share of exact exchange comes from the electronic permittivity in r²SCAN, and wasn't made self-consistent. Fitted to the screening in the random-phase approximation on r²SCAN's bands, its inverse range is 1.45 Å⁻¹.", "The search can still miss a lower structure. In 91 settled defects of a random sample, twelve further random starting structures at each charge that they held lowered the least energy at some Fermi level by over 0.1 eV in 11, in r²SCAN's first supercell. The median of those falls was 0.4 eV (17% of the gap), and the largest 1.9 eV. Counting unstable charges too, 27 of 424 states fell by over 0.1 eV. This record's values include no such further random structures.", "At a charge of +1, the stage with random starts replaced the search's earlier state, for a gain of under 0.5 eV. That earlier state didn't go on to any larger supercell or hybrid, where it could be the lower. ", "To scale any error here, 0.1 eV is 3.2% of this crystal's gap in HSE06. The tests and other runs of ours that the methods' notes cite mostly used earlier builds of the programs."], "on r²SCAN": ["Aligned by the mean electrostatic potential, HSE06's valence-band top lies 0.48 eV below r²SCAN's, and its conduction-band bottom 0.05 eV above r²SCAN's, whose gap is 2.61 eV with the supercell's settings. Unless it is said below, a deep level stays put while those edges move, so its depth changes by that edge's shift.", "With r²SCAN, VASP also relaxed the states that are stable or nearly so in a larger supercell, of 184 atoms whose images lie 13.0 Å apart, and corrected them likewise. That changed their energies by −0.11 eV at +3, −0.04 eV at +2, −0.02 eV at +1, +0.02 eV at 0 and −0.04 eV at −1. The results include those changes, while the structures and the relaxation that follows a capture are the first cell's. Any other charge takes the change of the nearest one that was repeated. Counting from the valence-band top, the first cell alone gave (+2/+1) at 0.31 eV; (+1/0) at 1.64 eV; (0/−1) at 1.89 eV.", "At a charge of +3, it has 6 C at 2.10 to 2.17 Å and 3 Si at 2.12 Å. At a charge of +2, with one unpaired electron and 80% of the atoms' spin on one Co, it has 3 Si at 2.12 Å and 6 C at 2.10 to 2.29 Å. At a charge of +1, with two unpaired electrons and 85% of the atoms' spin on one Co, it has 6 C at 2.11 to 2.31 Å and 6 Si at 2.12 to 2.51 Å. At a charge of 0, with one unpaired electron and 75% of the atoms' spin on one Co, it has 4 C at 1.91 to 2.07 Å and 6 Si at 2.19 to 2.33 Å. At a charge of −1, it has 4 C at 2.00 Å and 6 Si at 2.21 to 2.24 Å.", "From its element at 0 K, whatever else that would form, it costs 0.40 eV less.", "At a charge of 0 the defect can capture a hole from the valence-band top, which frees 1.68 eV. The atoms then rearrange, by 15.2 amu^½ Å in mass-weighted distance, and give 0.60 eV to phonons, so the emission peaks at 1.08 eV. Of that relaxation, 0.09 eV is the correction for the cell's size, mostly for the ions' polarisation beyond it. The motion and its forces are only those within the cell. An atom moves by 1.5 Å or more, even to the nearest copy of the final structure. Any error in HSE06's gap passes into these energies. One pair of parabolas doesn't describe so long a move, so the phonons' energy, the Huang–Rhys factor and the barrier can't be trusted. This isn't the light of a transition within Co's own d or f shells, which wasn't calculated. In our tests of an earlier version of this method in GaN, emission peaks were 0.15 to 0.9 eV too low, or 4 to 26% of its gap.", "Where Co has a partly filled d or f shell, its levels are less sure, since r²SCAN misplaces such a shell. That near the valence-band top, and at so high a charge, (+3/+2) may not lie in the gap at all, given the error of the correction for the cell's size.", "The size correction reaches 2.1 eV in the first supercell, so the energy at a charge of +3 is less sure. The level (+3/+2) lies inside r²SCAN's own valence band, and would leave the gap if it moved with that edge to HSE06's. The level (+2/+1) lies inside r²SCAN's own valence band, and would leave the gap if it moved with that edge to HSE06's. The charge 0 is stable by only 0.08 eV, which is within this method's error, so it may not be stable at all. HSE06 often makes so wide a gap too narrow, by a few tenths of an eV or, in the widest, by over 2 eV, so levels may lie further from one edge or both than is given, and one just inside the true gap may be missed. The edges' error also passes into the formation energies of charged states, and of those with a shallow or localised carrier.", "The chemical potentials rest on energies at 0 K in r²SCAN, by our DFT code, of the elements, the host and any competing phases, each relaxed within its symmetry and searched for lower magnetic states in small cells. Those phases were picked from lists of known and predicted crystals by earlier calculations and learned potentials' estimates, so one may have been missed. Unmeasured cells that seem to be only the host with a little of the guest weren't counted."], "on HSE06": ["Our DFT code then relaxed the perfect cell and eight of the defect's structures in HSE06, on the same lattice. The perfect cell's atoms hardly moved. The valence-band top and the gap of 3.14 eV are HSE06's by our DFT code for the crystal's own cell, whose atoms were relaxed likewise, but on a k-mesh and with its symmetry kept. That hardly changed the gap.", "At each structure's end our DFT code searched for a lower electronic state, with the net spin free. The atoms were held in that search, so it can miss a state that is lower only once they have moved. For the states that count it found none more than 0.03 eV lower.", "At a charge of +2 the defect was also relaxed from the structure and spin that it has in DD-RSH-CAM, which gave no clearly lower state that it holds tightly. At a charge of −1 the defect was also relaxed from the structure and spin that it has in DD-RSH-CAM, which gave no clearly lower state that it holds tightly.", "With r²SCAN, VASP also relaxed the states that are stable or nearly so in a larger supercell, of 184 atoms whose images lie 13.0 Å apart, and corrected them likewise. That changed their energies by −0.11 eV at +3, −0.04 eV at +2, −0.02 eV at +1, +0.02 eV at 0 and −0.04 eV at −1. HSE06 wasn't run in that cell, and its energies at those charges are given the same changes. Any other charge takes the change of the nearest one that was repeated.", "As the Fermi level rises through the gap, the defect's charge goes from +1 to −1. (+1/−1) lies 2.03 eV above the valence-band top and 1.11 eV below the conduction-band bottom. It takes more than one electron at once, but there the charge 0 lies 0.02 eV higher, so near that a negative U isn't shown.", "Counting from the valence-band top, the study from r²SCAN's energies, in the same gap, has (+3/+2) at 0.01 eV; (+2/+1) at 0.33 eV; (+1/0) at 1.68 eV; (0/−1) at 1.83 eV.", "At a charge of +1, with two unpaired electrons and 82% of the atoms' spin on one Co, it has 6 C at 2.11 to 2.29 Å and 6 Si at 2.13 to 2.52 Å. At a charge of −1, it has 4 C at 2.00 Å and 6 Si at 2.21 to 2.24 Å.", "The defect's own relaxation in HSE06 gained 0.03 eV at +3, 0.02 eV at +2, 0.01 eV at +1, 0.01 eV at 0 and 0.00 eV at −1.", "The following capture's numbers are only for information, and aren't settled, since one of its two states isn't counted as stable. At a charge of −1 the defect can capture a hole from the valence-band top, which frees 2.01 eV. The atoms then move, by 1.0 amu^½ Å in mass-weighted distance, and give 0.36 eV to phonons, so the emission peaks at 1.64 eV. Of that relaxation, 0.10 eV is the correction for the cell's size, mostly for the ions' polarisation beyond it. The motion and its forces are only those within the cell. By the forces that set off that motion, the phonons' mean energy is 88 meV, and so the Huang–Rhys factor is 4.1. That makes the band 0.42 eV wide at half its height in the cold, and 0.43 eV at 300 K. The two states' parabolas cross 1.9 eV up, which is the classical barrier to capture without light. Any error in HSE06's gap passes into these energies. This capture is at the level (0/−1), 2.01 eV above the valence-band top and 1.13 eV below the conduction-band bottom. That isn't among the levels above, since the state at a charge of 0 misses being stable by 0.02 eV where it comes nearest. In that state, with one unpaired electron and 79% of the atoms' spin on one Co, it has 4 C at 1.91 to 2.06 Å and 5 Si at 2.19 to 2.31 Å.", "Where Co has a partly filled d or f shell, its levels are less sure, since its starting structures and spins come from semilocal functionals, and a hybrid too can misplace such a shell.", "HSE06 often makes so wide a gap too narrow, by a few tenths of an eV or, in the widest, by over 2 eV, so levels may lie further from one edge or both than is given, and one just inside the true gap may be missed."], "on DD-RSH-CAM": ["Our DFT code then relaxed the perfect cell and eight of the defect's structures in DD-RSH-CAM, on the same lattice. The perfect cell's atoms hardly moved. The valence-band top and the gap of 3.34 eV are DD-RSH-CAM's by our DFT code for the crystal's own cell, whose atoms were relaxed likewise, but on a k-mesh and with its symmetry kept. That hardly changed the gap. DD-RSH-CAM's share of exact exchange falls from 100% at short range to 15% at long range, which is the inverse of the crystal's electronic permittivity, and is half way between at 0.3 Å.", "At each structure's end our DFT code searched for a lower electronic state, with the net spin free. The atoms were held in that search, so it can miss a state that is lower only once they have moved. At a charge of +3 it found a state 0.37 eV lower, with a net moment of 2.0 μB, which isn't counted, since a carrier is in a band or a wide orbital there, which gains too much by exchange with itself in so small a cell. At a charge of +2 the state that counts is that search's, with three unpaired electrons, and lies 0.81 eV below the state with one unpaired electron from which the search began, which is part of its gain on relaxing. At a charge of −1 the state that counts is that search's, with opposed moments and no net spin, and lies 0.08 eV below the state with no net spin from which the search began, which is part of its gain on relaxing.", "At a charge of +2 the defect was also relaxed from the structure and spin that it has in HSE06, which gave no clearly lower state that it holds tightly. At a charge of −1 the defect was also relaxed from the structure and spin that it has in HSE06, which gave no clearly lower state that it holds tightly.", "With r²SCAN, VASP also relaxed the states that are stable or nearly so in a larger supercell, of 184 atoms whose images lie 13.0 Å apart, and corrected them likewise. That changed their energies by −0.11 eV at +3, −0.04 eV at +2, −0.02 eV at +1, +0.02 eV at 0 and −0.04 eV at −1. DD-RSH-CAM wasn't run in that cell, and its energies at those charges are given the same changes. Any other charge takes the change of the nearest one that was repeated.", "As the Fermi level rises through the gap, the defect's charge goes from +2 to +1, then −1. (+2/+1) lies 0.64 eV above the valence-band top and 2.70 eV below the conduction-band bottom. (+1/−1) lies 3.10 eV above the valence-band top and 0.24 eV below the conduction-band bottom. It takes more than one electron at once (negative U), and there the charge 0 lies 0.21 eV higher.", "Counting from the valence-band top, the study from r²SCAN's energies, in HSE06's gap of 3.1 eV, has (+3/+2) at 0.01 eV; (+2/+1) at 0.33 eV; (+1/0) at 1.68 eV; (0/−1) at 1.83 eV. That puts (+3/+2) 3.13 eV, (+2/+1) 2.81 eV, (+1/0) 1.46 eV and (0/−1) 1.31 eV below HSE06's conduction-band bottom.", "At a charge of +2, with three unpaired electrons and 83% of the atoms' spin on one Co, it has 6 C at 2.06 to 2.33 Å and 3 Si at 2.19 Å. At a charge of +1, with two unpaired electrons and 90% of the atoms' spin on one Co, it has 6 Si at 2.13 to 2.53 Å and 6 C at 2.13 to 2.29 Å. At a charge of −1, it has 4 C at 1.99 Å and 6 Si at 2.23 Å.", "The defect's own relaxation in DD-RSH-CAM gained 0.06 eV at +3, 0.86 eV at +2, 0.01 eV at +1, 0.03 eV at 0 and 0.09 eV at −1.", "At a charge of +2 the defect can capture an electron from the conduction-band bottom, which frees 2.70 eV. The atoms then move, by 0.9 amu^½ Å in mass-weighted distance, and give 0.42 eV to phonons, so the emission peaks at 2.27 eV. Of that relaxation, 0.10 eV is the correction for the cell's size, mostly for the ions' polarisation beyond it. The motion and its forces are only those within the cell. By the forces that set off that motion, the phonons' mean energy is 91 meV, and so the Huang–Rhys factor is 4.6. That makes the band 0.46 eV wide at half its height in the cold, and 0.48 eV at 300 K. The two states' parabolas cross 3.1 eV up, which is the classical barrier to capture without light. Any error in DD-RSH-CAM's gap passes into these energies. Stiff modes rule the phonons' mean energy, so the Huang–Rhys factor is a lower bound. This isn't the light of a transition within Co's own d or f shells, which wasn't calculated. This hybrid's light, as it's calculated here, wasn't checked against measurement.", "Where Co has a partly filled d or f shell, its levels are less sure, since its starting structures and spins come from semilocal functionals, and a hybrid too can misplace such a shell."]}, "run_times": ["HSE06 single point, with a search for lower states, in our DFT code (96 atoms): 147 s on 8 vCPUs (AMD EPYC).", "HSE06 relaxation, with a search for lower states, in our DFT code (96 atoms): 65 s on 8 vCPUs (AMD EPYC).", "HSE06 band edges of the host in our DFT code, 2 runs (8 atoms): 6 to 9 s each on 16 vCPUs (AMD EPYC).", "HSE06 relaxation of the host's own cell in our DFT code (8 atoms): 11 s on 8 vCPUs (AMD EPYC).", "HSE06 relaxation, with a search for lower states, in our DFT code, 8 runs (97 atoms): 16 to 28 s each on one H200.", "DD-RSH-CAM single point, with a search for lower states, in our DFT code (96 atoms): 237 s on 8 vCPUs (AMD EPYC).", "DD-RSH-CAM relaxation, with a search for lower states, in our DFT code, 2 runs (96 to 97 atoms): 75 to 786 s each on 8 vCPUs (AMD EPYC, Intel Xeon).", "DD-RSH-CAM band edges of the host in our DFT code, 2 runs (8 atoms): 7 to 9 s each on 16 vCPUs (AMD EPYC).", "DD-RSH-CAM relaxation of the host's own cell in our DFT code (8 atoms): 19 s on 8 vCPUs (AMD EPYC).", "DD-RSH-CAM relaxation, with a search for lower states, in our DFT code, 8 runs (97 atoms): 33 to 75 s each on one H200.", "HSE06 single point, with a search for lower states, in our DFT code (97 atoms): 33 s on one H200.", "DD-RSH-CAM single point, with a search for lower states, in our DFT code (97 atoms): 21 s on one H200.", "HSE06 single point of a reference in our DFT code (2 atoms): 239 s on 8 vCPUs (AMD EPYC).", "r²SCAN single point, with a search for lower states, in our DFT code, 6 runs (96 to 97 atoms): 34 to 122 s each on 8 vCPUs (AMD EPYC, Intel Xeon).", "r²SCAN single point of a reference in our DFT code (2 atoms): 28 s on 8 vCPUs (AMD EPYC).", "G₀W₀ of the host in our DFT code (8 atoms): 16 s on 16 vCPUs (AMD EPYC).", "G₀W₀ of a doped supercell in our DFT code, 2 runs (97 atoms): 66 to 73 s each on 16 vCPUs (Intel Xeon)."]}